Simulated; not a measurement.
{"formula": "TlCl2", "space_group": "I4_1/a", "property": "phonon spectrum", "method": {"name": "harmonic phonons by finite displacements in r²SCAN+rVV10", "program": "The DFT code for the forces and phonopy 4.13 for the interpolation, with our own scripts for the force constants and sums", "known_error": "In our tests of r²SCAN on insulators without moments, the highest optical frequency at Γ, without any longitudinal shift, was typically 1.3% from the measured one (91 crystals) and the entropy at 298 K 1.2% (62), with nine in ten within about 6 and 4%, but one soft polar mode was 30% too low."}, "notes": ["The force constants are from frozen waves at 4 distinct wavevectors, on a superlattice that is at least 13 Å across.", "The LO–TO splitting is from Born charges and ε∞ found by perturbation theory with r²SCAN.", "The optical frequencies at Γ are without the shift of the longitudinal modes.", "The sums over the modes are given whether or not the crystal survives to each temperature, and leave out anharmonicity and thermal expansion.", "An instability between the calculated wavevectors could be missed, as could a weak one to a uniform strain.", "The Debye temperature is that of a Debye spectrum with the same mean frequency, and can lie far from the usual one, which rests on the sound waves.", "The dispersion's lines are in the reciprocal axes of the conventional cell, and run from Γ up to the wave that doubles the primitive cell. A point with * is interpolated, which is least sure for the lowest branches, and can make a real mode imaginary. At ζ = 0 the longitudinal modes have their shift for that direction.", "Wavevectors q are in the reciprocal axes of the conventional cell.", "The vibrations are calculated without spin–orbit coupling, which can shift them with such heavy atoms.", "The remaining notes are on the crystal's structure and ground state.", "The gap of a halide in r²SCAN+rVV10 is typically 25 to 35% too narrow, by our tests."], "values": {"has_imaginary_modes": false, "highest_frequency_cm-1": 295, "optical_frequencies_at_gamma_cm-1": [25, 29, 29, 37, 37, 43, 54, 54, 55, 57, 61, 61, 62, 73, 91, 91, 97, 97, 97, 97, 118, 118, 118, 126, 130, 259, 262, 267, 267, 272, 272, 277, 281], "highest_longitudinal_frequency_at_gamma_cm-1": 295, "frequencies_at_zone_boundary_cm-1": {"q = (0, 0, 1)": [17, 17, 26, 26, 35, 35, 38, 38, 43, 43, 49, 49, 60, 60, 61, 61, 84, 84, 89, 89, 105, 105, 112, 112, 117, 117, 135, 135, 266, 266, 271, 271, 273, 273, 281, 281], "q = (1/2, 0, 1/2)": [19, 21, 23, 27, 29, 39, 41, 45, 46, 50, 50, 53, 56, 58, 60, 63, 80, 89, 91, 96, 102, 105, 110, 116, 117, 119, 125, 126, 258, 260, 269, 271, 273, 279, 281, 291], "q = (1/2, 1/2, 0)": [20, 20, 26, 26, 27, 27, 41, 41, 50, 50, 53, 53, 57, 57, 62, 62, 87, 87, 96, 96, 104, 104, 110, 110, 118, 118, 120, 120, 263, 263, 268, 268, 277, 277, 280, 280]}, "dispersion_cm-1": {"(ζ, 0, 0)": {"ζ = 0": [0, 0, 0, 25, 29, 29, 37, 43, 51, 54, 54, 55, 57, 61, 61, 62, 73, 91, 91, 97, 97, 97, 117, 118, 118, 118, 126, 130, 259, 262, 267, 272, 272, 277, 281, 295], "ζ = 1/2*": [20, 22, 24, 26, 30, 40, 42, 42, 48, 48, 51, 54, 56, 58, 59, 62, 78, 90, 91, 97, 103, 107, 107, 116, 117, 119, 125, 126, 260, 260, 268, 271, 274, 278, 283, 290], "ζ = 1": [17, 17, 26, 26, 35, 35, 38, 38, 43, 43, 49, 49, 60, 60, 61, 61, 84, 84, 89, 89, 105, 105, 112, 112, 117, 117, 135, 135, 266, 266, 271, 271, 273, 273, 281, 281]}, "(ζ, ζ, 0)": {"ζ = 0": [0, 0, 0, 25, 29, 29, 37, 43, 51, 54, 54, 55, 57, 61, 61, 62, 73, 91, 91, 97, 97, 97, 117, 118, 118, 118, 126, 130, 259, 262, 267, 272, 272, 277, 281, 295], "ζ = 1/4*": [11, 17, 26, 27, 30, 34, 39, 44, 46, 47, 51, 55, 57, 59, 60, 67, 76, 91, 95, 96, 96, 104, 114, 115, 118, 119, 123, 125, 261, 261, 267, 271, 273, 276, 282, 291], "ζ = 1/2": [20, 20, 26, 26, 27, 27, 41, 41, 50, 50, 53, 53, 57, 57, 62, 62, 87, 87, 96, 96, 104, 104, 110, 110, 118, 118, 120, 120, 263, 263, 268, 268, 277, 277, 280, 280]}, "(0, 0, ζ)": {"ζ = 0": [0, 0, 0, 25, 29, 29, 37, 37, 43, 54, 54, 57, 61, 61, 62, 70, 73, 91, 91, 97, 97, 97, 97, 118, 118, 126, 130, 139, 259, 267, 267, 272, 272, 277, 281, 285], "ζ = 1/2*": [12, 12, 23, 28, 28, 29, 38, 38, 40, 48, 48, 54, 62, 63, 63, 63, 81, 86, 86, 95, 102, 102, 102, 118, 118, 122, 132, 138, 263, 266, 266, 273, 273, 276, 281, 283], "ζ = 1": [17, 17, 26, 26, 35, 35, 38, 38, 43, 43, 49, 49, 60, 60, 61, 61, 84, 84, 89, 89, 105, 105, 112, 112, 117, 117, 135, 135, 266, 266, 271, 271, 273, 273, 281, 281]}}, "density_of_states": {"bin_width_cm-1": 20, "percent_of_modes": [4, 15, 20, 6, 11, 15, 6, 0, 0, 0, 0, 0, 2, 15, 5]}, "mean_frequency_cm-1": 115, "mean_frequency_by_element_cm-1": {"Tl": 60, "Cl": 142}, "debye_temperature_of_the_mean_frequency_K": 220, "widest_gap_cm-1": 119, "branch_groups": [{"branches": 28, "range_cm-1": [0, 139], "kinetic_energy_percent": {"Cl": 60, "Tl": 40}}, {"branches": 8, "range_cm-1": [258, 295], "kinetic_energy_percent": {"Cl": 89, "Tl": 11}}], "zero_point_energy_meV_per_atom": 21.3, "vibrational_free_energy_meV_per_atom": {"50 K": 19, "100 K": 9, "200 K": -24, "298 K": -69, "600 K": -249, "1000 K": -548}, "vibrational_entropy_J_per_K_mol_atoms": {"50 K": 12.4, "100 K": 23.9, "200 K": 38.7, "298 K": 48.1, "600 K": 65.2, "1000 K": 77.9}, "isochoric_heat_capacity_J_per_K_mol_atoms": {"50 K": 13.9, "100 K": 19.3, "200 K": 23.0, "298 K": 24.0, "600 K": 24.7, "1000 K": 24.9}, "isochoric_specific_heat_at_298_K_J_per_g_K": 0.261, "mean_on_site_force_constant_N_per_m": {"Tl": 92, "Cl": 59}, "rms_displacement_along_one_axis_at_298_K_Å": {"Tl": 0.2, "Cl": 0.225}, "rms_displacement_along_one_axis_at_0_K_Å": {"Tl": 0.048, "Cl": 0.074}, "rms_displacement_by_axis_at_298_K_Å": {"Tl": {"c": 0.199, "perpendicular to c": 0.201}, "Cl": {"c": 0.208, "perpendicular to c": 0.233}}}, "structure": {"origin_choice": 2, "cell": {"a": 6.975, "c": 15.058}, "sites": [["Tl", "4a", 0, 0.25, 0.125], ["Tl", "4b", 0, 0.25, 0.625], ["Cl", "16f", 0.1708, 0.0082, 0.2141]], "relaxed_in": "r²SCAN+rVV10", "starting_structure": "a calculated one from the Materials Project"}, "ground_state": {"method": "r²SCAN+rVV10", "program": "dft", "energy_above_hull_meV_per_atom": 12, "magnetic_order": "none"}, "notes_on_the_results": {"notes": ["The zone's boundary is listed only where a wave doubles the cell. The softest mode there has 75% of its kinetic energy on Tl and 25% on Cl, and moves the atoms mostly perpendicular to c. Tl moves furthest."]}, "run_times": {"this_property": ["r²SCAN+rVV10 single point (12 atoms, 72 k-points): 26 s on 4 vCPUs (Intel Xeon).", "r²SCAN+rVV10 single point, 42 runs: from 10 s (12 atoms, 72 k-points) to 27 s (24 atoms, 36 k-points) on 16 vCPUs (AMD EPYC), summing to 14 min.", "r²SCAN DFPT permittivity and Born charges with their ground state (12 atoms, 4×4×4 k-mesh, further k-points of its own for the field's response): 9 s on 16 vCPUs (AMD EPYC).", "phonopy, phonon spectrum and thermal properties from given force constants (12 atoms): 5 s on 4 vCPUs (AMD EPYC).", "phonopy, phonon density of states from given force constants (12 atoms): 3 s on 4 vCPUs (AMD EPYC).", "phonopy, phonon dispersion from given force constants (12 atoms): 2 s on 4 vCPUs (AMD EPYC).", "Together these used 3.7 vCPU-hours."]}}